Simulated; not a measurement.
{"formula": "Ni3ZnGa3", "space_group": "Ia-3d", "property": "Bader charges", "method": {"name": "r²SCAN, with Bader's analysis of the density", "program": "our DFT code", "known_error": "In our tests on over 100 crystals, our DFT code's and VASP's mean charges of an element differed by 0.01 e in the median, and by about 0.3 e at most, in perchlorates, where our DFT code's match a calculation with all the electrons."}, "notes": ["A Bader charge is not an oxidation state: in a salt it's usually smaller, and in an alloy it also counts how the atoms share the space.", "Our own script averages the atoms' charges, and gives any maximum of the density on a bond between two like atoms of a non-metal or metalloid to those atoms.", "Electrons between the atoms, as in an electride, count as an atom's unless the density has a maximum there."], "values": {"mean_charges_e": {"Ni": -0.38, "Zn": 0.29, "Ga": 0.28}, "mean_basin_volumes_Å3": {"Ni": 12.4, "Zn": 12.3, "Ga": 13.7}}, "structure": {"cell": {"a": 11.322}, "sites": [["Ni", "48g", 0.125, 0.3669, 0.8831], ["Zn", "16a", 0, 0, 0], ["Ga", "48f", 0.0112, 0, 0.25]], "relaxed_in": "r²SCAN", "starting_structure": "a calculated one from the Materials Project"}, "ground_state": {"method": "r²SCAN", "program": "our DFT code", "energy_above_hull_meV_per_atom": 0, "magnetic_order": "none"}, "run_times": {"this_property": ["Our DFT code, r²SCAN single point with Bader charges (56 atoms, 5×5×5 k-mesh): 62 s on 16 vCPUs (AMD EPYC)."]}}